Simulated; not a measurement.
{"formula": "InZrF5", "space_group": "C2/c", "property": "lattice thermal conductivity", "of": {"temperature_K": 300}, "method": {"name": "harmonic phonons by finite displacements in r²SCAN", "program": "Our DFT code for the forces and phonopy 4.13 for the interpolation, with our own scripts for the force constants and sums", "known_error": "In our tests of r²SCAN, 11 of 136 crystals with a measured structure had an imaginary mode, and in 7 crystals whose lowest mode was at 20i to 73i cm⁻¹, VASP's lay within 9 cm⁻¹ of it."}, "notes": ["The remaining notes are on the crystal's structure and ground state.", "The gap of a halide in r²SCAN is typically 25 to 35% too narrow, by our tests."], "caution": "Some of these results are doubtful; see the notes after them.", "values": {"conductivity_W_per_m_K": null}, "structure": {"cell": {"a": 8.123, "b": 7.994, "c": 8.004, "beta": 97.08}, "sites": [["In", "4e", 0, 0.4775, 0.25], ["Zr", "4a", 0, 0, 0], ["F", "4e", 0, 0.9221, 0.25], ["F", "8f", 0.0655, 0.2271, 0.0882], ["F", "8f", 0.2373, 0.0604, 0.5106]], "relaxed_in": "r²SCAN", "starting_structure": "a calculated one from the Alexandria database"}, "ground_state": {"method": "r²SCAN", "program": "our DFT code", "energy_above_hull_meV_per_atom": 75, "magnetic_order": "none"}, "notes_on_the_results": {"notes": ["No conductivity was calculated, since the Boltzmann equation needs every phonon to be real.", "There are imaginary modes at 3 of the 6 wavevectors that were calculated. The lowest calculated mode is 52i cm⁻¹ at Γ. It has 97% of its kinetic energy on F. F moves furthest. So the crystal would distort at 0 K, unless zero-point motion prevents it. Heat can make such a structure stable, which harmonic phonons can't show.", "The remaining notes are on the crystal's structure and ground state.", "The crystal's relaxation moved far from the starting structure.", "Another structure of this formula, one built by analogy with a form of TlZrF₅, in space group P2_1/c, lies 69 meV per atom below the crystal."]}, "run_times": {"this_property": ["Our DFT code, r²SCAN single point, 27 runs (14 atoms, 4×4×4 k-mesh): 26 to 45 s each on 4 vCPUs (Intel Xeon), summing to 17 min.", "Our DFT code, r²SCAN single point, 81 runs (28 atoms, 32 k-points): 8 to 19 s each on 16 vCPUs, summing to 16 min.", "Our DFT code, r²SCAN DFPT permittivity and Born charges with their ground state (14 atoms, 36 k-points, further k-points of its own for the field's response): 13 s on 16 vCPUs (AMD EPYC).", "phonopy, phonon spectrum and thermal properties from given force constants (14 atoms): 4 s on 4 vCPUs (AMD EPYC).", "phonopy, phonon density of states from given force constants (14 atoms): 2 s on 4 vCPUs (AMD EPYC).", "Together these used 5.5 vCPU-hours."]}}